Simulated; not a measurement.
{"formula": "CaIn2Bi5", "space_group": "I4/mmm", "property": "Bader charges", "method": {"name": "r²SCAN+rVV10, with Bader's analysis of the density", "program": "our DFT code", "known_error": "In our tests on over 100 crystals, our DFT code's and VASP's mean charges of an element differed by 0.01 e in the median, and by about 0.3 e at most, in perchlorates, where our DFT code's match a calculation with all the electrons."}, "notes": ["Sites are numbered by element in the order of the structure's list, and are given only where an element's atoms differ by 0.05 e or more.", "A Bader charge is not an oxidation state: in a salt it's usually smaller, and in an alloy it also counts how the atoms share the space.", "Our own script averages the atoms' charges, and gives any maximum of the density on a bond between two like atoms of a non-metal or metalloid to those atoms.", "Electrons between the atoms, as in an electride, count as an atom's unless the density has a maximum there.", "The values leave out spin–orbit coupling."], "structure": {"cell": {"a": 8.232, "c": 6.964}, "sites": [["Ca", "2a", 0, 0, 0], ["In", "4c", 0, 0.5, 0], ["Bi", "2b", 0, 0, 0.5], ["Bi", "8f", 0.25, 0.25, 0.25]], "relaxed_in": "r²SCAN+rVV10", "starting_structure": "a calculated one from the Alexandria database"}, "values": {"mean_charges_e": {"Ca": 1.36, "In": 0.16, "Bi": -0.34}, "charges_of_unlike_sites_e": {"Bi1": -0.19, "Bi2": -0.37}, "mean_basin_volumes_Å3": {"Ca": 15.1, "In": 26.3, "Bi": 33.7}}, "ground_state": {"method": "r²SCAN+rVV10", "program": "our DFT code", "energy_above_hull_meV_per_atom": 119, "magnetic_order": "none"}, "run_times": {"this_property": ["Our DFT code, r²SCAN+rVV10 single point with Bader charges (8 atoms, 360 k-points): 30 s on 4 vCPUs (AMD EPYC)."]}}